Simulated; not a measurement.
{"material": "amorphous Zr₆₈Hf₁₆Y₁₆ oxide", "nominal_atomic_percent": {"Hf": 5.48, "O": 65.75, "Y": 5.48, "Zr": 23.29}, "how_its_cells_were_made": "The learned potential PET-MAD-S 1.6 cooled 6 melts of about 99 atoms (starting temperature 3700 to 4200 K) at 82 to 250 K/ps, with its pressure corrected to DFT's, to 45% of their starting temperature, and then to 300 K in a few ps. VASP, in r²SCAN+rVV10 without spin, then relaxed each glass's atoms and volume at 0 K. Springs kept the hot anions from pairing. So fast a quench leaves more disorder than a real glass has, and the composition may really crystallise or unmix.", "cells": 6, "density": {"method": "The volume that VASP's r²SCAN+rVV10 gave after the learned potential's quench.", "known_error": "It was 4% from the measured density (root mean square) in 45 oxide glasses and dense films.", "g_per_cm3": 6.11}, "thermal_conductivity": {"method": "Calculated by the harmonic theory of Allen and Feldman, in r²SCAN+rVV10 without spin, by our plane-wave PAW DFT code. That relaxed each cell's atoms again at its volume, to 0.003 eV/Å, and found its force constants by perturbation theory, at 500 eV and Γ. They were interpolated to 4×4×4 wavevectors, with the long-ranged forces of the Born charges. A mode's diffusivity sums its couplings to the others by the heat flux, and we gave that sum's delta function a Gaussian's standard deviation of 1.1 to 1.2 meV, which is four spacings of the lower half of the modes. The modes have Bose–Einstein statistics, and the structure is frozen at every temperature. Anharmonicity, the long free paths of sound waves, any electrons' heat and a film's interfaces are left out.", "known_error": "It usually reads low, and it failed its check on films. For about 55 bulk oxide glasses at room temperature, it gave a median 0.8 of the measured value, and 0.65 to 1.1 for eight in ten. About a quarter of those were measured as diffusivities, which we multiplied by our own heat capacities. For 19 oxide and nitride films the median was 0.8 too, but that range was 0.5 to 1.6, and it predicted the changes between one laboratory's films no better than assuming none. In–Zn and In–Ga–Zn oxides read 0.45 to 0.75, and no oxide of Hf or Zr could be checked. Other temperatures are nearly unchecked, and the cold values can be much lower still, as Si₃N₄'s was at 100 K.", "numerical_tests": "In tests on three to fourteen oxide cells each, other k-points, a higher cutoff or HSE06 moved the value at 300 K by under 2%. Twice the atoms moved Al₂O₃'s by 2%, and SiO₂'s by −1 ± 8%. VASP's force constants, with our own sum, agreed within 3% in two cells.", "cautions": ["Some of these results are doubtful; see the notes after them."], "at_300_k_w_per_m_k": 0.991, "its_standard_error_over_the_cells": 0.02, "by_cell_at_300_k_w_per_m_k": {"1": 0.981, "2": 1.07, "3": 0.991, "4": 0.955, "5": 0.972, "6": 0.975}, "thermal_diffusivity_at_300_k_mm2_per_s": 0.395, "by_temperature_w_per_m_k": {"100 K": 0.48, "150 K": 0.681, "200 K": 0.824, "250 K": 0.922, "300 K": 0.991, "400 K": 1.07, "500 K": 1.12, "600 K": 1.15}, "notes_on_the_results": {"cautions": ["In cell 2, the Bragg reflections are near or over our limit for a glass, so there may be some crystalline order.", "In cells 2 and 5, some interpolated modes away from Γ are imaginary, and are left out."]}}, "minimum_thermal_conductivity": {"method": "Cahill and Pohl's formula, for comparison, with the speeds of sound from Voigt's averages of VASP's r²SCAN+rVV10 elastic constants. For those a learned potential proposed how the ions follow a strain.", "known_error": "For about 75 oxides and nitrides, the value at 300 K was a median 1.0 times the measured one, and 0.7 to 1.6 for eight in ten. Such cells' Young's moduli average about a fifth under the measured ones, so the speeds are probably a tenth low.", "longitudinal_and_transverse_speeds_km_per_s": [5.56, 2.96], "at_300_k_w_per_m_k": 1.0, "at_high_temperature_w_per_m_k": 1.2}, "thermodynamics": {"method": "Our harmonic sums over the same r²SCAN+rVV10 modes of our DFT code, at constant volume.", "known_error": "They weren't checked against measurements. They leave out anharmonicity, expansion, the glass transition and the configurational entropy.", "heat_capacity_j_per_g_k": {"100 K": 0.162, "150 K": 0.253, "200 K": 0.323, "250 K": 0.374, "300 K": 0.411, "400 K": 0.457, "500 K": 0.482, "600 K": 0.498}, "vibrational_entropy_at_300_k_j_per_k_and_mole_of_atoms": 19.4, "zero_point_energy_mev_per_atom": 66.8}, "vibrations": {"method": "Our sums over the same harmonic r²SCAN+rVV10 modes and Allen–Feldman diffusivities of our DFT code, with the cells pooled. A participation ratio is 1 where all atoms share a mode's energy equally.", "known_error": "They weren't checked against measurements. In four cells of various glasses, VASP's wavenumbers agreed within about 5 cm⁻¹ (root mean square). So small a cell describes the lowest band poorly, and overstates a localised mode's participation ratio.", "columns": ["per cent of the modes", "their mean diffusivity in mm²/s", "per cent of the conductivity at 300 K", "their mean participation ratio at Γ", "per cent of the infrared intensity at Γ, by the Born charges of every cell"], "by_wavenumber_per_cm": {"0 to 50": [1.3, 1.154, 4.8, 0.2, 0.1], "50 to 100": [5.9, 0.608, 11.7, 0.25, 0.8], "100 to 150": [9.3, 0.48, 14.3, 0.29, 2.0], "150 to 200": [9.1, 0.461, 13.1, 0.36, 4.1], "200 to 250": [9.1, 0.408, 11.2, 0.41, 8.0], "250 to 300": [8.8, 0.354, 8.9, 0.44, 11.9], "300 to 350": [8.5, 0.32, 7.4, 0.43, 16.2], "350 to 400": [7.8, 0.336, 6.7, 0.39, 15.5], "400 to 450": [7.7, 0.338, 6.2, 0.38, 13.9], "450 to 500": [7.4, 0.308, 5.0, 0.36, 8.8], "500 to 550": [6.7, 0.295, 4.0, 0.33, 7.8], "550 to 600": [5.6, 0.273, 2.8, 0.31, 5.0], "600 to 650": [3.1, 0.229, 1.2, 0.27, 1.7], "650 to 700": [3.8, 0.24, 1.3, 0.28, 1.3], "700 to 750": [3.3, 0.23, 1.0, 0.22, 1.1], "750 to 800": [2.2, 0.129, 0.3, 0.12, 1.1], "800 to 850": [0.4, 0.142, 0.1, 0.07, 0.5], "850 to 900": [0.1, 0.024, 0.0, 0.03, 0.2]}}, "dielectric_response": {"method": "Perturbation theory in r²SCAN+rVV10 by our DFT code, on a shifted 2×2×2 mesh, with the ions' part from the harmonic modes at Γ. One soft mode can dominate that part in a cell, so these are medians over every cell.", "known_error": "These weren't themselves checked against measurements. In 356 oxide cells both constants were a median 2% above those of a method in VASP, whose static constant erred by about 25% against measured oxides. That one was 1.6 to 1.8 times too high for five of nine films with much La or Zr, and only 0.4 to 0.6 of the four highest measured constants, those of Nb₂O₅, SrTa₂O₆, LaLuO₃ and a bismuth borate.", "electronic_dielectric_constant": 4.49, "static_dielectric_constant": 22.6, "mean_born_charges_e": {"Hf": 4.99, "O": -2.55, "Y": 3.99, "Zr": 5.1}}, "notes_on_the_results": {"remarks": ["1 of the 6 melts showed Bragg peaks at first, and ended amorphous only when cooled again, faster."]}, "run_times": ["r²SCAN+rVV10 relaxation, perturbation theory with a field and Allen–Feldman sums in our DFT code, 6 runs (97 to 102 atoms): 517 to 751 s each on 16 vCPUs (AMD EPYC)."]}